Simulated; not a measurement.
{"property": "adsorption energy", "adsorbate": "VOCl3", "adsorbate_name": "trichlorooxovanadium", "adsorbate_formula": "Cl3OV", "surface": "α-cristobalite SiO₂(101) with 4.9 single silanols per nm²", "series": ["Adsorption of compounds of V on α-cristobalite SiO₂(101) with 4.9 single silanols per nm², changing the ligands", "Adsorption of VOCl3 on the metals, nitrides and oxides that meet in selective deposition, changing the surface"], "definition": "The energy of the slab with one adsorbate, less those of the relaxed clean slab and the free adsorbate, so that a negative one means binding. It has no zero-point, thermal or spin–orbit term.", "method": "Plane-wave PAW DFT, with a dipole correction and Gaussian smearing of 0.01 eV, extrapolated to none. r²SCAN+rVV10 relaxed the slabs at a cutoff of 570 eV with the Γ point. rev-vdW-DF2, RPBE-D3, HSE06-D3 and ωB97M-V are self-consistent single points on those structures, at 510 eV (570 for ωB97M-V). D3 is the dftd3 library's, with zero damping for RPBE and Becke–Johnson damping for HSE06. The free adsorbate is in a box, at Γ. The DFT code's cutoffs are the middle of a smooth edge, and its single points have its search for lower electronic states. The slab's runs have no spin, and that with the adsorbate was tested for a magnetic state.", "slab": "The slab was cut from the bulk crystal, with two sheets of tetrahedra. Its lowest layers are held at the bulk's places, and their cut bonds are capped with H. Its top was annealed with the learned potential PET-MAD-S 1.6, and r²SCAN+rVV10 then chose among several forms. Its cell has 64 O, 32 Si and 16 H, and one adsorbate on one side, which is 0.61 per nm².", "search": "The learned potential PET-MAD with D3 and another learned potential proposed poses from 208 starts and 48 further moves. DFT took a few steps in 10 trials, and went on to relax 4. The search was for the whole molecule, and didn't look for its reactions, whose products may lie much lower. Starts were put in contact, so a barrier may lie between the gas and a structure here.", "known_errors": "Against 14 measured energies of small molecules on hydroxylated silica, r²SCAN+rVV10 failed our check. It missed them by 0.51 eV on average (95% of their mean), mostly binding too strongly, and changes between like cases by 0.30 eV (326%). The other methods' errors in the energies were 83% in rev-vdW-DF2, 78% in RPBE-D3, 101% in HSE06-D3 and 93% in ωB97M-V. All but one of those cases set a powder against the best site of a small patch of glass, which has deep hollows and strained Si. They leave out additions across a Si–O bond, by a rule made after the first results. On quartz, the one crystal, r²SCAN+rVV10's error was 5%. None of those adsorbates had Cl or V. In 76 adsorptions of molecules on silicon and, less often, its oxide and nitride, mostly weak ones, the mean differences from our values corrected to CCSD(T) were 8% (0.05 eV) for r²SCAN+rVV10, 10% for rev-vdW-DF2, 12% for ωB97M-V, 15% for RPBE-D3 and 17% for HSE06-D3. In 70 random cases, two searches that were at least as thorough as this one differed by over 0.05 eV in five (by up to 1.2 eV, or about 50%), and in a sixth only one of them found a minimum with the molecule whole. So a lower structure is missed in a few per cent or more. In 25 cases, 1.3 to 2 times the area moved the energy by 0.02 eV on average (1%), and 0.19 at most. In 27 cases on nine crystalline faces, a slab half as thick again moved it by 0.01 eV on average (1%) and 0.08 at most, but on rutile TiO₂(110) the thickness moved it by up to 0.3 eV (12%).", "adsorption_energy_eV": {"r²SCAN+rVV10": -0.53, "rev-vdW-DF2": -0.37, "RPBE-D3": -0.3, "HSE06-D3": -0.56, "ωB97M-V": -0.49}, "agreement": "The 5 functionals agree on the sign. They span 0.26 eV, or 49% of r²SCAN+rVV10's value.", "log10_of_the_desorption_rate_per_s": {"about": "Only an estimate, which takes the binding energy for the barrier. Its prefactor of 1e16 per second is assumed, and could be off by two or three powers of ten. Each 0.1 eV of error in the energy is about another, and r²SCAN+rVV10 mostly binds too strongly, so the true rate is probably higher, and may lie outside the range. A reaction may come first.", "150 °C": {"r²SCAN+rVV10": 10, "range_over_the_functionals": [9, 12]}, "300 °C": {"r²SCAN+rVV10": 11, "range_over_the_functionals": [11, 13]}}, "in_r²SCAN+rVV10": {"geometry": {"about": "A bond here is a distance within 0.4 Å of the sum of two covalent radii, or 0.3 Å with H.", "binding": "Its V is bonded to 1 O of the surface. It accepts 2 hydrogen bonds.", "bonds_to_the_surface": {"adsorbate V (which had bonds to 3 Cl and 1 O) to surface O (which had bonds to 1 H and 1 Si)": {"ang": [2.25], "bond_index_ICOBI": [0.22]}}, "hydrogen_bonds_ang": [{"surface O–H···O": 2.11}, {"surface O–H···Cl": 2.51}], "height_of_its_lowest_O_over_the_outermost_O_ang": 0.83, "its_most_changed_bonds_free_and_adsorbed_ang": {"V–Cl": [[2.136, 2.217], [2.135, 2.181], [2.135, 2.159]], "V–O": [[1.557, 1.566]]}, "largest_move_in_the_slab_but_for_H_ang": {"O": 0.2}, "shortest_distance_to_its_periodic_images_ang": 9.79}, "parts_of_the_energy_eV": {"straining_the_slab": 0.16, "straining_the_adsorbate": 0.55, "joining_the_two_in_those_shapes": -1.24}, "rVV10's_term_within_the_whole_eV": -0.3, "bader_charges_e": {"net_on_the_adsorbate's_atoms": -0.05, "at_its_closest_bonds_before_and_after": {"adsorbate V (which had bonds to 3 Cl and 1 O)": [2.02, 2.08], "surface O (which had bonds to 1 H and 1 Si)": [-1.46, -1.45]}}, "dipole_of_the_free_adsorbate_debye": 0.71, "shift_of_the_vacuum_level_on_adsorption_eV": 0.19, "vibrations": {"about": "Harmonic and unscaled. The slab is fixed but for atoms bonded to the adsorbate (unless 6.5 or more times as heavy as their partner), so some modes are partly the slab's. The zero-point change is with all of it fixed. The adsorbed list has only modes with over 12% of their kinetic energy on the adsorbate, so it may lack the V–O stretching against the surface, in which mostly the slab's lighter atom moves. Modes against the surface are rough, and those under 100 cm⁻¹ aren't listed.", "free_per_cm": [1109, 518, 516, 415, 255, 255, 166, 127, 127], "adsorbed_per_cm": [1081, 476, 440, 374, 306, 280, 246, 186, 177, 163, 104], "change_of_zero_point_energy_on_adsorption_eV": 0.02}, "other_relaxed_structures": [{"binding": "No atom of it is within bonding distance of the surface. It accepts 1 hydrogen bond.", "energy_from_the_same_zero_eV": -0.46}], "structure": {"about": "In Å, from the slab's nearest atom, with z along the outward normal.", "cell_ang": [[12.857, 0.0, 0.0], [-2.052, 12.692, 0.0], [0.0, 0.0, 29.0]], "adsorbate": ["V 2.04 -2.66 1.33", "O 0.99 -1.78 0.57", "Cl 1.22 -2.73 3.32", "Cl 1.75 -4.77 0.86", "Cl 3.82 -1.47 1.91"], "nearest_atoms_of_the_slab": ["H 0.00 0.00 0.00", "O 3.28 -2.75 -0.54", "H 3.43 0.40 0.29", "H 4.22 -2.57 -0.34", "O 0.10 -1.50 -2.24", "O -0.58 0.49 -0.60", "O 2.77 0.91 -0.20", "O 1.44 -3.68 -2.28", "O 2.67 -7.02 -1.60", "Si 2.99 -3.34 -2.08", "O 6.36 -2.43 -0.32", "Si -0.03 -3.08 -2.56", "Si -0.76 -0.15 -2.08", "O -1.09 -3.84 -1.61", "O 3.83 -4.69 -2.24"]}}, "orbital_levels_from_the_vacuum_eV": {"about": "A thin slab's edges differ from a thick crystal's, and may be those of either face. An empty level within 1.2 eV of the vacuum is left out.", "r²SCAN+rVV10": {"clean_slab_over_the_whole_zone": {"highest_filled": -8.31, "lowest_empty": -1.59}, "free_adsorbate": {"highest_filled": -8.65, "lowest_empty": -5.18}, "with_the_adsorbate_on_the_mesh": {"highest_filled": -8.1, "lowest_empty": -5.67, "shares_of_those_on_the_adsorbate": [0.93, 0.99]}}, "HSE06": {"clean_slab_over_the_whole_zone": {"highest_filled": -9.17, "lowest_empty": -1.4}, "free_adsorbate": {"highest_filled": -9.32, "lowest_empty": -4.78}, "with_the_adsorbate_on_the_mesh": {"highest_filled": -8.69, "lowest_empty": -5.21, "shares_of_those_on_the_adsorbate": [0.95, 0.99]}}}, "runs_below": "They are those on the slab with its adsorbate, and any that ran out of memory. The references' had like inputs, and are left out with their warnings. The first steps were stopped after six on purpose, which the DFT code can call a failure.", "run_times": ["relaxations with a learned potential, and not DFT (117 atoms): 19 s on one shared H100.", "search for poses with the learned potential PET-MAD-S 1.6.0 and D3 (117 atoms): 884 s on 16 vCPUs (Intel Xeon).", "r²SCAN+rVV10 first steps from several poses in the DFT code, 3 runs (117 atoms): 160 to 274 s each on 8 vCPUs (AMD EPYC).", "r²SCAN+rVV10 relaxation, 4 runs (117 atoms): 114 to 301 s each on 8 vCPUs (AMD EPYC, Intel Xeon).", "r²SCAN+rVV10 forces at displaced structures, for vibrations, in the DFT code (117 atoms): 1,430 s on 8 vCPUs (AMD EPYC).", "r²SCAN+rVV10 single point, 3 runs (117 atoms): 303 to 464 s each on 8 vCPUs (AMD EPYC).", "rev-vdW-DF2 and RPBE single points (117 atoms): 66 s on 8 vCPUs (AMD EPYC).", "HSE06 single point (117 atoms): 22 s on one H200.", "ωB97M-V single point (117 atoms): 28 s on one H200."]}